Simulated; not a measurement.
{"formula": "Li4PdGeO6", "space_group": "C2", "property": "Bader charges", "method": {"name": "r²SCAN, with Bader's analysis of the density", "program": "our DFT code", "known_error": "In our tests on over 100 crystals, our DFT code's and VASP's mean charges of an element differed by 0.01 e in the median, and by about 0.3 e at most, in perchlorates, where our DFT code's match a calculation with all the electrons."}, "notes": ["A Bader charge is not an oxidation state: in a salt it's usually smaller, and in an alloy it also counts how the atoms share the space.", "Our own script averages the atoms' charges, and gives any maximum of the density on a bond between two like atoms of a non-metal or metalloid to those atoms.", "The remaining notes are on the crystal's structure and ground state.", "In our tests on compounds of Rh, Ir, Pd, Pt or Au with oxygen or a halogen, the gap in r²SCAN was typically 30 to 50% narrower than HSE06's, which may itself be too wide."], "values": {"mean_charges_e": {"Li": 0.9, "Pd": 1.44, "Ge": 2.48, "O": -1.25}, "mean_basin_volumes_Å3": {"Li": 2.9, "Pd": 10.6, "Ge": 6.1, "O": 12.7}}, "structure": {"cell": {"a": 5.036, "b": 8.715, "c": 5.054, "beta": 109.6}, "sites": [["Li", "2a", 0, 0, 0], ["Li", "2a", 0, 0.3241, 0], ["Li", "2a", 0, 0.6672, 0], ["Li", "2b", 0, 0.1629, 0.5], ["Pd", "2b", 0, 0.8299, 0.5], ["Ge", "2b", 0, 0.4961, 0.5], ["O", "4c", 0.2224, 0.6557, 0.7299], ["O", "4c", 0.2359, 0.4896, 0.2746], ["O", "4c", 0.243, 0.3438, 0.7281]], "relaxed_in": "r²SCAN", "starting_structure": "a calculated one from the Open Quantum Materials Database"}, "ground_state": {"method": "r²SCAN", "program": "our DFT code", "energy_above_hull_meV_per_atom": 0, "magnetic_order": "none"}, "run_times": {"this_property": ["Our DFT code, r²SCAN single point with Bader charges (12 atoms, 448 k-points): 47 s on 4 vCPUs (Intel Xeon)."]}}